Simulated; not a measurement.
{"formula": "ScCoB4", "space_group": "Pbam", "property": "phonon-limited electrical resistivity", "method": {"name": "Harmonic phonons and their coupling to the electrons by linear response in PBEsol, without spin–orbit coupling, and then the Boltzmann equation, whose result our own script scales to the converged plasma energy", "program": "dft", "known_error": "In our tests on 16 compounds, which were without spin–orbit coupling, it gave 0.45 to 1.6 times the measured resistivities, and typically 0.75 times."}, "notes": ["The mesh of phonons stands for a supercell 11 Å wide. The electrons' smearing of 0.4 eV, with which the phonons were calculated, can hide a weak charge-density wave. For the sums over the Fermi surface, the phonons and their coupling were interpolated onto a much denser mesh.", "The resistivity that is given without an axis is the inverse of the conductivity's mean over directions, the mean free path is a mean too, and the plasma energy a root mean square.", "In our tests on 19 superconductors, which were without spin–orbit coupling, λ in PBEsol missed the value inferred from experiment by a factor of 1.4 on average.", "It's in PBEsol since the DFT code's linear response in r²SCAN, as we've set it up, could have outlasted the time that we give a run."], "values": {"resistivity_300K_microohm_cm": 34, "resistivity_by_axis_300K_microohm_cm": {"a": 31, "b": 37, "c": 35}, "resistivity_rise_300K_percent_per_K": 0.52, "resistivity_77K_microohm_cm": 1.4, "resistivity_of_8nm_wire_along_best_of_three_axes_300K_microohm_cm": 51, "current_weighted_mean_free_path_300K_nm": 6.2, "drude_lifetime_300K_fs": 17, "electronic_thermal_conductivity_by_wiedemann_franz_300K_W_per_m_K": 21, "plasma_energy_eV": 2.9, "plasma_energy_by_axis_eV": {"a": 3.1, "b": 2.9, "c": 2.8}, "root_mean_square_fermi_speed_1e6_m_per_s": 0.29, "states_of_both_spins_at_fermi_level_per_eV_per_atom": 0.32, "electron_phonon_coupling_lambda": 0.35, "transport_electron_phonon_coupling": 0.35, "phonon_energy_below_which_half_of_the_transport_coupling_lies_meV": 51, "phonon_energy_below_which_half_of_the_resistivity_at_77K_lies_meV": 28}, "structure": {"cell": {"a": 5.757, "b": 11.142, "c": 3.204}, "sites": [["Sc", "4g", 0.13, 0.1497, 0], ["Co", "4g", 0.1363, 0.41, 0], ["B", "4h", 0.0215, 0.6936, 0.5], ["B", "4h", 0.1133, 0.5477, 0.5], ["B", "4h", 0.1353, 0.9684, 0.5], ["B", "4h", 0.2115, 0.814, 0.5]], "relaxed_in": "r²SCAN", "starting_structure": "a calculated one from the Materials Project"}, "ground_state": {"method": "r²SCAN", "program": "dft", "energy_above_hull_meV_per_atom": 0, "magnetic_order": "none"}, "notes_on_the_results": {"notes": ["The values aren't for the structure given, but for the one to which it relaxes again in PBEsol, where its volume is 1.6% smaller.", "In μΩ cm, the resistivity is 1207 times the transport coupling, λ_tr, over the square of the plasma energy in eV, times 0.71 for how fully 300 K excites the phonons, and times 0.98 for the rest: the current favours the states that scatter least, and the bands change within kT of the Fermi level. The rise with temperature and the value at 77 K are by Ziman's formula, which at 77 K lay 10 to 80% above the full Boltzmann equation in our tests.", "The wire is a square one along a, the best of three directions at right angles, whose walls scatter every electron diffusely. Wires in other directions may differ: in our two tests on cubic metals, they gave up to 7% more in NiAl, and about twice as much in ReO₃.", "The mean free path isn't scaled to the converged plasma energy, and its convergence with the mesh for the Fermi surface wasn't checked. With an eighth of the points on the mesh for the Fermi surface, the resistivity comes out within 1%, and the wire's differs by 1%. The full mesh's density of states is within 3% of the converged one. The phonons' own mesh wasn't refined. At q = (0, 0, 0.5), q = (0, 0.5, 0), q = (0, 0.5, 0.5), q = (0.5, 0, 0), q = (0.5, 0.5, 0) and q = (0.5, 0.5, 0.5) in the reciprocal axes of the cell that is given, where a distortion would double the primitive cell, the phonons are merely interpolated, so an instability there could be missed."]}, "run_times": {"this_property": ["PBEsol single point (24 atoms, 40 k-points): 10 s on 4 vCPUs (AMD EPYC).", "PBEsol single point (24 atoms, 462 k-points): 11 s on 16 vCPUs (AMD EPYC).", "PBEsol relaxation (24 atoms, 180 k-points, 6 steps): 13 s on 16 vCPUs (AMD EPYC).", "PBEsol DFPT electron–phonon coupling with its ground state, Boltzmann resistivity and Eliashberg equations (24 atoms, 162 k-points, 6-point q-mesh, 3,072-point fine k- and q-mesh): 3.5 h on 60 vCPUs (Intel Xeon).", "Together these used 211 vCPU-hours."]}}